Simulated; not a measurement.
{"step": "CH3CH(CH3)OH* → CH3CH(CH3)O* + H*", "covered_by": "(EtCp)*, 3 in the cell, or 1.9 a nm²", "abbreviations": {"EtCp": "ethylcyclopentadienyl, C7H9"}, "face": "Ru(0001)", "about": "Part of a network of reactions for the thermal atomic layer deposition of Ru on itself. The slab was cut from the crystal at rev-vdW-DF2's lattice (a = 2.711, c = 4.276 Å), and is 6.4 Å thick, with its lowest 50% of atoms held. In rev-vdW-DF2's tests of this slab with Cl, CO and an adatom, a finer k-mesh than the energies' moved an energy of adsorption by up to 0.01 eV (0.5%), a wider cell (where the site was the same) by 0.01 eV (0.6%), and more held layers by 0.07 eV (3.3%), where the percentages are of those energies' mean size.", "method": "Plane-wave PAW DFT in our DFT code. rev-vdW-DF2 made the structures and vibrations, from starts that learned potentials proposed, and r²SCAN+rVV10, optB88-vdW and RPBE are single points on those structures. optB88-vdW is close kin to rev-vdW-DF2, so their agreement shows little. RPBE has no dispersion, so it binds large fragments too weakly, to the slab and to each other. A star marks what is adsorbed. Energies are electronic, with no zero-point energy unless they say so. PET-MAD ran with D3 dispersion. The slab is Ru100, with its lowest 50 atoms held, in a cell of 1.59 nm² by 25 Å, with a dipole correction. Its k-mesh is 2×2 shifted for structures and 3×3 shifted for energies, which are extrapolated from a Gaussian smearing of 0.2 eV. Each energy had a search for lower electronic states. rev-vdW-DF2's also tested for a magnet, and the other methods have spin only where it found one. In a bond or a structure the slab's atoms are marked (s) and the layer's (l), and z is from the slab's highest atom under the layer alone. Atoms count as bonded within 1.22 times the sum of their covalent radii plus 0.1 Å, and hollows of different stacking aren't told apart. Wavenumbers are with the slab held still, so by the reduced mass the stretch of a bond to one of its atoms is too low, by up to about half where that atom is much the lighter. The layer is held still too, so the stretch of a heavy atom's bond to one of its light atoms can be several times too low. The layer's copies are spectators, and whatever the equation names is added to them. Every structure has that same count, which stay whole on the slab but are arranged anew, and its energy is taken against the layer alone, as its own search arranged it, which needn't be the lowest way. What is added can squeeze the spectators into the rest of a small cell, which can cost more than on a wide face at this coverage. Only a metal atom that is added, bare or in a complex, may bond to spectators, and not if one of its ligands is their like. Any other bond to one counts as another species, and so as another step. Whether such a layer would form, or last at a process's temperature, isn't tested here. Each reactant and product is at its lowest found, in a cell of its own with the whole layer.", "the_layer_alone_in_rev-vdW-DF2": {"copies_by_their_bonds": {"C to 1 Ru (×4); C to 2 Ru": 2, "C to 1 Ru (×5)": 1}}, "search": "The learned potential PET-MAD began 18 scans and 40 guesses with the bonds half made, tried tops in 64 further arrangements of the spectators, and refined the lowest. DFT tried 3 of its lowest paths, and a lower one may exist. Moves between sites, of the spectators too, are taken to be faster than the step.", "known_errors": ["Against 15 barriers of small molecules on Ru, Rh, Ir and NiAl, derived from measurements (three are those of functionals that match molecular beams, one of them RPBE), the mean absolute error was 0.41 eV (46% of the mean size) in rev-vdW-DF2, 0.50 (55%) in r²SCAN+rVV10, 0.35 (39%) in optB88-vdW and 0.16 (18%) in RPBE. On average rev-vdW-DF2 put the 7 from the gas 0.56 eV (77%) too low, the 5 splittings on the surface 0.29 eV (31%) too low and the 3 recombinations 0.28 eV (22%) too high. In rev-vdW-DF2, 29 differences between them of over 0.2 eV (0.87 on average) were 58% off, and 86% had the right sign. So rev-vdW-DF2 missed our pass mark (0.2 eV and 25%, with differences under 50% off and 85% right in sign). RPBE met it. Trends between faces are barely tested. No measured case had a halogen, a precursor or a large ligand, or was on Mo or a silicide.", "That check is of clean faces. Among spectators only two values were checked, water's binding among O on Ru and CO's barrier to burning among O on Rh (with 0.44 of a layer, against the measured 0.5), and the mean absolute error was 0.18 eV (20% of the mean size) in rev-vdW-DF2, 0.33 (37%) in r²SCAN+rVV10, 0.18 (21%) in optB88-vdW and 0.27 (30%) in RPBE. These are too few for a pass.", "A lower arrangement may exist. A fragment that is no step's reactant has seldom had such a start.", "Of 161 random states and tops on covered faces, a search twice as long from another seed found one lower by over 0.1 eV for 29 (18%), by 1.12 eV at most, and only a higher one for 25. It found one for 1 of the 2 that had none.", "In 14 random cases with no spin in the narrower cells, VASP's r²SCAN+rVV10 gave the saddles' heights over their two ends within 0.008 eV of this program's on average (1.0% of their mean size), and 0.04 eV at worst."], "outcome": "The top is a saddle that was converged on DFT's forces, with a negative curvature along its mode. DFT relaxations from its two sides gave the structures before and after it. Those could stop at 0.05 eV/Å, so either may be a shelf and no true minimum.", "top_above_the_reactants_eV": {"covered": {"rev-vdW-DF2": 0.49, "r²SCAN+rVV10": 0.51, "optB88-vdW": 0.53, "RPBE": 0.67, "range": "0.18 eV, 33% of their mean size (0.04 eV without RPBE)"}, "clean": {"rev-vdW-DF2": 0.7, "r²SCAN+rVV10": 0.75, "optB88-vdW": 0.75, "RPBE": 0.87}}, "top_above_the_free_molecule_eV": {"covered": {"rev-vdW-DF2": -0.29, "r²SCAN+rVV10": -0.41, "optB88-vdW": -0.4, "RPBE": 0.97, "range": "1.38 eV, 267% of their mean size (0.12 eV without RPBE)", "signs": "differ, but only by RPBE's"}, "clean": {"rev-vdW-DF2": -0.22, "r²SCAN+rVV10": -0.36, "optB88-vdW": -0.22, "RPBE": 0.84}}, "rise_of_the_top_from_the_clean_face_eV": {"rev-vdW-DF2": -0.08, "r²SCAN+rVV10": -0.05, "optB88-vdW": -0.18, "RPBE": 0.13, "range": "0.31 eV, 282% of their mean size (0.13 eV without RPBE)", "signs": "differ, but only by RPBE's"}, "rates": {"about": "By transition-state theory, at kT/h over the highest in free energy of the top and the two sides, with no tunnelling, diffusion or count of equivalent paths. Where two fragments meet, a constant is per site, and is to be multiplied by both coverages. The adsorbate's atoms vibrate harmonically on a rigid slab, with imaginary modes and those under 50 cm⁻¹ raised to that, which understates the entropy of what is loosely bound. They leave out the layer's own vibrations and the entropy of its arrangements. The products apart have no energy here, so no rise to them is counted.", "°C": [200, 300, 400], "forward": {"rev-vdW-DF2_zero_point_change_to_the_top_eV": -0.22, "rev-vdW-DF2_prefactor_over_the_top_at_300_°C_per_s": "3.2e+12", "log10_rate_constant_per_s": {"rev-vdW-DF2": [9.6, 10.2, 10.6], "r²SCAN+rVV10": [9.4, 10.0, 10.4], "optB88-vdW": [9.2, 9.8, 10.3], "RPBE": [7.7, 8.6, 9.2], "range": [1.9, 1.6, 1.4], "range_without_RPBE": [0.4, 0.4, 0.3]}}, "from_the_gas": {"about": "Of an ideal gas that is trapped at every collision, and then either leaves or takes this step, on 15 sites a nm². It assumes a free way to where the path begins, which may be a ready hole in the layer, so the real chance may be orders of magnitude lower.", "collisions_per_site_and_s_at_10_Pa": [10000.0, 9500.0, 8700.0], "log10_chance_per_collision_if_the_way_in_is_free": {"rev-vdW-DF2": [-0.1, -0.3, -0.6], "r²SCAN+rVV10": [0.0, 0.0, -0.1], "optB88-vdW": [0.0, 0.0, -0.2], "RPBE": [-12.6, -11.0, -9.9], "range": [12.6, 11.0, 9.8], "range_without_RPBE": [0.1, 0.3, 0.5]}}}, "in_rev-vdW-DF2": {"apart": {"CH3CH(CH3)OH*": "O to 1 Ru", "H*": "H to 3 Ru"}, "along_the_path": {"before": {"eV_against_the_top_on_the_structures_mesh": -0.49, "parting_O11–H12_Å": 0.99, "bonded": "O to 1 Ru"}, "top": {"eV_against_the_top_on_the_structures_mesh": 0.0, "parting_O11–H12_Å": 1.41, "bonded": "O to 1 Ru; H to 1 Ru"}, "after": {"eV_against_the_top_on_the_structures_mesh": -1.01, "parting_O11–H12_Å": 2.99, "bonded": "O to 2 Ru; H to 3 Ru"}}, "at_the_top": {"bonds_to_the_slab_Å": {"O11–Ru(s)": [2.17], "H12–Ru(s)": [1.93]}, "own_bonds_Å": {"C1–C5": 1.52, "C5–C7": 1.52, "C5–O11": 1.42}, "bader_charge_e": -0.4, "bader_charges_e": {"C1": 0.02, "C5": 0.51, "C7": 0.01, "O11": -0.98}, "work_function_eV": {"the_layer_alone": 3.76, "with_it": 3.66}, "wavenumbers_cm-1": "1110i 56 66 86 144 175 216 230 279 378 425 516 603 813 885 900 910 928 1087 1113 1140 1268 1285 1328 1344 1405 1418 1426 1438 2565 2858 2924 2952 2989 2996 3000", "to_the_nearest_spectators_Å": ["H4–H(l) 2.50", "O11–H(l) 2.58", "H12–H(l) 2.87"], "structure_Å": "C1 0.00 0.00 3.91; H2 0.44 0.76 4.57; H3 -0.64 -0.67 4.51; H4 0.82 -0.59 3.47; C5 -0.80 0.68 2.80; H6 -1.21 -0.14 2.13; C7 -1.99 1.48 3.32; H8 -2.54 1.93 2.47; H9 -2.69 0.83 3.88; H10 -1.65 2.29 3.99; O11 0.06 1.52 2.05; H12 0.91 0.74 1.26; Ru(s) -0.25 1.71 -0.09; Ru(s) 1.16 -0.59 -0.12; H(l) 2.33 -2.36 2.53; H(l) 1.85 3.34 2.45; H(l) 3.31 1.45 2.65"}}, "notes": ["Some of the clean face's values are from a cell of another width.", "In RPBE the reactant lies above the free molecule at this structure, so barriers and rates from that state mean little there."], "doubts": ["The barrier to getting through the layer from the gas has no estimate here, and may be what limits this step."], "run_times": ["a search for a fragment's layers with the learned potential PET-MAD (244 atoms): 4,527 s on 16 vCPUs (AMD EPYC).", "anneals by molecular dynamics, and relaxations with a learned potential, and not DFT (148 atoms): 138 s on one shared H100.", "relaxations with a learned potential, and not DFT (148 atoms): 2 s on one shared H100.", "rev-vdW-DF2 relaxation of a slab in our DFT code, 4 runs (148 atoms): 525 to 856 s each on 16 vCPUs (AMD EPYC).", "rev-vdW-DF2 single point on a slab in our DFT code, with a search for lower electronic states, 4 runs (148 to 160 atoms): 71 to 4,023 s each on 16 vCPUs (AMD EPYC, Intel Xeon).", "a search for a fragment's poses with the learned potential PET-MAD (112 atoms): 652 s on 16 vCPUs (Intel Xeon).", "a search for a step's saddles with the learned potential PET-MAD, 2 runs (112 to 160 atoms): 741 to 2,521 s each on 16 vCPUs (AMD EPYC, Intel Xeon).", "a search for a fragment's poses among spectators with the learned potential PET-MAD (160 atoms): 866 s on 16 vCPUs (AMD EPYC).", "rev-vdW-DF2 search for a saddle and its ends in our DFT code, with the learned potential PET-MAD choosing the steps (160 atoms): 3,053 s on 16 vCPUs (Intel Xeon).", "r²SCAN+rVV10 single point on a slab in our DFT code, with a search for lower electronic states, 2 runs (148 to 160 atoms): 371 to 567 s each on 16 vCPUs (AMD EPYC).", "optB88-vdW single point on a slab in our DFT code, with a search for lower electronic states, 2 runs (148 to 160 atoms): 125 to 160 s each on 16 vCPUs (AMD EPYC).", "RPBE single point on a slab in our DFT code, with a search for lower electronic states, 2 runs (148 to 160 atoms): 97 to 168 s each on 16 vCPUs (AMD EPYC).", "rev-vdW-DF2 force constants of an adsorbate by finite differences in our DFT code, 2 runs (160 atoms): 1,496 to 2,947 s each on 16 vCPUs (AMD EPYC, Intel Xeon)."]}